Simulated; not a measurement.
{"formula": "HoAsO4", "space_group": "I4_1/amd", "property": "point defect", "of": {"defect": "Ho vacancy"}, "method": {"name": "HSE06 supercell at one k-point, with the atoms held where r²SCAN left them after a search in PBEsol, and corrected for its size", "program": "VASP 6.6.1, with our DFT code for the band gap and the permittivities, and pydefect 0.10.1 for the correction", "known_error": "This sort of defect wasn't checked systematically, but donors' levels deeper than 0.1 eV were 0.3 eV from measured ones on average, and anion vacancies' 0.5 eV; it binds localised holes less deeply than our study in r²SCAN, by up to 2 eV in the widest gaps."}, "notes": ["Charges from +3 to −3 were calculated, in a supercell of 72 atoms whose images lie 9.9 Å apart. There, at one mean-value k-point, away from Γ, VASP relaxed 58 defect structures with PBEsol, and then, with r²SCAN, the best at each charge that the defect held. A relaxation stops, often at its first step in the second functional, once it is predicted to gain under 4 meV more in the first or 8 meV in the second, and that gain is counted. One that runs out of steps may have up to 50 meV left. The size correction (after Kumagai and Oba) uses a static permittivity of 8.8 to 10.1 by axis.", "The remaining notes are on the crystal's structure and ground state.", "Ho is calculated as trivalent, with its 4f electrons held in the core, so their moment and levels are left out. Its PAW file is pslibrary's, regenerated with an added f projector that was set by agreement with VASP.", "The gap in r²SCAN is usually too narrow, but the 4f levels that are left out, above all Pr's and Tb's, can really lie inside a wide gap, and make the real one narrower still."], "caution": "Some of these results are doubtful; see the notes after them.", "structure": {"origin_choice": 2, "cell": {"a": 7.027, "c": 6.264}, "sites": [["Ho", "4a", 0, 0.75, 0.125], ["As", "4b", 0, 0.25, 0.375], ["O", "16h", 0, 0.068, 0.1995]], "relaxed_in": "r²SCAN", "starting_structure": "a calculated one from the Materials Project"}, "values": {"stable_charges": null, "transition_levels": null}, "ground_state": {"method": "r²SCAN", "program": "our DFT code", "energy_above_hull_meV_per_atom": 0, "magnetic_order_without_4f_moments": "none"}, "notes_on_the_results": {"notes": ["VASP then ran HSE06 on six of the defect's structures and on the perfect cell, with the atoms held. Those are the states that were stable in r²SCAN or might become so, and the hybrid hasn't tested any other charge. The valence-band top is the perfect cell's highest level, moved by r²SCAN's step from its k-point to the true top, and the gap of 6.1 eV is HSE06's by our DFT code. The 4f electrons of Ho are held in the core, so any band edge, level or trapping that they would bring is left out.", "Its levels in HSE06 aren't settled, since not every run finished soundly.", "Counting from the valence-band top, the study from r²SCAN's energies, in the same gap, has (+1/−1) at 1.44 eV; (−1/−2) unsettled at 1.52 eV; (−2/−3) at 2.45 eV. That study's energy at a charge of −2 isn't plain r²SCAN's, whose self-interaction tends to spread a carrier. The trapped hole's energy is taken from its orbital, as calculated in the same structure without that carrier.", "These further numbers aren't settled. By HSE06's own states, at +1, 0, −1, −2 and −3, (+1/−1) lies 1.52 eV above the valence-band top, the metastable (−2/−3) lies 1.73 eV above the valence-band top and (−1/−3) lies 2.05 eV above the valence-band top.", "The remaining notes are on the crystal's structure and ground state.", "Only estimates put some other structures of this formula higher, so one may still be lower. They rest partly on a stored DFT result in our DFT code's r²SCAN+rVV10, shifted by a fit to the scale of our DFT code's r²SCAN, and partly on a structure that a learned potential relaxed, and DFT didn't."]}, "run_times": {"this_property": ["Our DFT code, r²SCAN single point (12 atoms, 4×4×4 k-mesh): 6 s on 4 vCPUs (AMD EPYC).", "Our DFT code, HSE06 single point with band energies (12 atoms, 32 k-points, bands at 2 k-points): 26 s on 16 vCPUs (AMD EPYC).", "Our DFT code, r²SCAN single point with band energies (12 atoms, 5×5×5 k-mesh, bands at 4 k-points): 6 s on 4 vCPUs (AMD EPYC).", "Our DFT code, r²SCAN DFPT Γ-point phonons, permittivity and Born charges with their ground state (12 atoms, 4×4×4 k-mesh, 4×4×4 k-mesh for the field's response in a reduced basis, 8×8×8 k-mesh for the sum of the electric susceptibility): 3.0 min on 16 vCPUs (AMD EPYC).", "pydefect, finite-size charge corrections, 77 runs: 2 to 4 s each on 4 vCPUs, summing to 3.2 min.", "Its runs, timed or not, include those on the perfect crystal, and the semilocal search for the defect's structures."]}}